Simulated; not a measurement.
{"formula": "C12H8CuN10", "space_group": "P2_1/c", "property": "band gap and magnetic moments under pressure", "method": {"name": "r²SCAN+rVV10, from cells of slightly less and more volume with the shape and atoms relaxed, at 0 K", "program": "dft", "known_error": "In our tests of r²SCAN on nine mostly stiff crystals without moments, the gap's dE/d ln V was on average 1.0 eV from the measured one and its dE/dP 7 meV per GPa, though a soft crystal's error per GPa can be many times that, and those tests say nothing of a magnet's slopes."}, "notes": ["Its molecules, chains or layers are only weakly bound to one another, so the modulus, and any slope per GPa, is rough.", "The remaining notes are on the crystal's structure and ground state.", "Without a U, the gap in r²SCAN+rVV10 of a compound with moments on an open d shell can be several times too narrow.", "r²SCAN+rVV10 can choose the wrong magnetic order, or give one to a crystal that really has none."], "caution": "Some of these results are doubtful; see the notes after them.", "structure": {"cell": {"a": 7.109, "b": 12.888, "c": 7.52, "beta": 99.94}, "sites": [["Cu", "2a", 0, 0, 0], ["C", "4e", 0.0532, 0.2256, 0.0135], ["C", "4e", 0.213, 0.5631, 0.1901], ["C", "4e", 0.2509, 0.5782, 0.8917], ["C", "4e", 0.3249, 0.1808, 0.5865], ["C", "4e", 0.3358, 0.1362, 0.0773], ["C", "4e", 0.4332, 0.2291, 0.1069], ["N", "4e", 0.1349, 0.1819, 0.5385], ["N", "4e", 0.1455, 0.1349, 0.0316], ["N", "4e", 0.1545, 0.546, 0.323], ["N", "4e", 0.2271, 0.5764, 0.7337], ["N", "4e", 0.3056, 0.5868, 0.064], ["H", "4e", 0.1008, 0.7215, 0.5257], ["H", "4e", 0.392, 0.1054, 0.6093], ["H", "4e", 0.4062, 0.0614, 0.0913], ["H", "4e", 0.4131, 0.7312, 0.3543]], "relaxed_in": "r²SCAN+rVV10", "starting_structure": "a measured one from the Crystallography Open Database"}, "values": {"gap_slope_with_pressure_meV_per_GPa": -66.7, "gap_slope_with_log_volume_eV": 1.18, "least_direct_gap_slope_with_log_volume_eV": 1.18, "log_moment_slope_with_log_volume": null, "hydrostatic_bulk_modulus_GPa": 17.7}, "ground_state": {"method": "r²SCAN+rVV10", "program": "dft", "energy_above_hull_meV_per_atom": 310, "band_gap_eV": 1.75, "magnetic_order": "ferromagnetic", "kind_of_order_is_decided_in_this_method": false}, "notes_on_the_results": {"notes": ["With 2% less and more volume (steps of 0.02 in ln V), and the shape and atoms relaxed, in the same magnetic order, the pressure changes by +0.38 and −0.32 GPa, which is a bulk modulus of 17.7 GPa. Each 1% of volume changes a by 0.72%, b by 0.11% and c by 0.19%, and the angles too.", "The r²SCAN+rVV10 gap changes by −26 meV when squeezed and by +21 meV when stretched, so dE/d ln V is 1.18 eV and dE/dP is −66.7 meV per GPa.", "The gap stays direct, so the least direct gap has nearly the same slope.", "The moments are too weak for a slope, at 0.039 μB per atom. From the squeezed cell to the stretched one, the integral of the spin density's size is 0.039, 0.039 and 0.039 μB per atom.", "Its elastic constants didn't settle whether the structure is mechanically stable, and these results are for it with its symmetry kept.", "The remaining notes are on the crystal's structure and ground state.", "Its volume ends 7% smaller than in the measured structure from which it began. The calculation leaves out thermal and zero-point expansion.", "The magnetic order is undecided, since the lowest states are too close to rank with confidence. The spins lie 7.1 Å or more apart and hardly couple, so they would be paramagnetic at all but the lowest temperatures."]}, "run_times": {"this_property": ["r²SCAN+rVV10 relaxation in a fixed cell, 9 runs (62 atoms, 60 k-points, spin-polarised): from 39 s (1 step) to 3.1 min (9 steps) on 16 vCPUs (AMD EPYC), summing to 17 min.", "r²SCAN+rVV10 single point with band energies, 3 runs (62 atoms, 60 k-points, spin-polarised): from 46 s (bands at 42 k-points) to 64 s (bands at 43 k-points) on 16 vCPUs (AMD EPYC), summing to 2.7 min.", "Together these used 5.3 vCPU-hours."]}}